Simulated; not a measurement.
{"material": "amorphous ErTaO₄ on monolayer WS₂", "family": "amorphous insulators on monolayer channels", "design": {"channel": "WS2", "host": "Ta", "guest": "Er", "share": 0.5, "nitrogen": 0}, "what": "one cell of amorphous ErTaO₄", "formula": "Er16Ta16O64", "method": "Quenched from the melt with the learned potential PET-MAD, which also gave the vibrations, and relaxed with its cell in r²SCAN (our DFT code). The gap with vibrations is from one snapshot, so its difference from the gap at rest is noisy. A gap is at Γ. It passes over one filled level for every 20 anions, and up to as many empty ones that are spread over fewer than ten atoms. The optical permittivity is from r²SCAN in VASP.", "check_against_measurements": {"summary": "This method failed its check, against 20 barriers for holes by photoemission on MoS₂ and WS₂ of one or more layers. A change of insulator was 1.31 eV off (root mean square), where 0.5 was allowed and predicting no change gives 1.28. The values were 1.0 eV off, and the worst, one each of TiO₂ and ZnO, 2.5 eV. Three changes of channel on silica were 0.95 eV off, against 0.57. Six conduction edges by internal photoemission were from 0.4 eV too low to 1.4 eV too high. These figures are from before hydrogen was tethered to the anions in the melt. The channel's gap, which the barrier for electrons subtracts, is unchecked, as are the density, the permittivity and the bonds.", "properties": {}}, "known_limit": "Where our DFT code holds a lanthanide's 4f shell in the core, it uses pslibrary's PAW files with an added f projector. That projector was set by agreement with VASP, so a repeat in VASP isn't wholly independent.", "caveats": ["The learned potential treated Er as Y. DFT has Er with its 4f shell in the core, so the edges leave out any 4f levels.", "By our own rule, a cell is partly crystallised if its cations' strongest Bragg peak is over half a perfect crystal's. Glassy ones have 0.15 to 0.4 of it, and some lie between.", "The hybrid's gaps of these glasses can miss those of real films by about 2 eV either way. Silica's is 9.9 eV against a measured 8.9 (Afanas'ev and Stesmans, 2000)."], "quench_ps": 13.8, "partly_crystallised": false, "density_g_cm3": 8.155, "optical_permittivity_zz": 3.957, "gap_ev": {"r2scan": 4.266, "hse06": 5.346, "dielectric_dependent_pbe0": 6.139, "dielectric_dependent_pbe0_with_vibrations": 5.714}, "cations": {"Er": {"anions_around": 6.875, "median_bond_angstrom": 2.28}, "Ta": {"anions_around": 5.688, "median_bond_angstrom": 1.962}}, "largest_force_left_ev_angstrom": 0.047, "structure_from_learned_potential": {"lattice_angstrom": [[11.139, 0.0, 0.0], [0.0, 11.139, 0.0], [0.0, 0.0, 11.139]], "sites_fractional": [["Er", 0.8962, 0.1083, 0.9632], ["O", 0.3021, 0.0717, 0.7635], ["O", 0.4413, 0.5621, 0.0735], ["O", 0.4486, 0.8851, 0.6937], ["Er", 0.4546, 0.4608, 0.8914], ["Ta", 0.5971, 0.1976, 0.9966], ["Ta", 0.3, 0.3892, 0.3666], ["Ta", 0.6711, 0.8647, 0.0555], ["O", 0.7605, 0.8901, 0.6482], ["O", 0.742, 0.541, 0.3032], ["O", 0.2666, 0.8643, 0.0503], ["Ta", 0.6665, 0.6345, 0.4484], ["O", 0.8032, 0.7552, 0.0649], ["O", 0.1084, 0.4474, 0.8798], ["O", 0.0742, 0.0345, 0.0316], ["Ta", 0.0083, 0.3691, 0.7573], ["Ta", 0.8253, 0.5943, 0.9589], ["O", 0.772, 0.7582, 0.4123], ["Er", 0.5751, 0.9365, 0.5313], ["O", 0.2259, 0.9896, 0.5503], ["O", 0.5158, 0.1169, 0.6106], ["O", 0.5953, 0.2578, 0.8244], ["O", 0.9751, 0.7003, 0.8564], ["O", 0.5884, 0.528, 0.7798], ["O", 0.2293, 0.7406, 0.6365], ["Er", 0.1044, 0.4637, 0.0747], ["O", 0.2978, 0.2079, 0.3581], ["O", 0.383, 0.6775, 0.8684], ["Ta", 0.0179, 0.1622, 0.2138], ["Er", 0.8511, 0.4016, 0.4228], ["Er", 0.8963, 0.6878, 0.2571], ["O", 0.3152, 0.5402, 0.4549], ["O", 0.4046, 0.3308, 0.5455], ["O", 0.3063, 0.1669, 0.1039], ["Er", 0.2637, 0.0396, 0.9617], ["Er", 0.5495, 0.7212, 0.7685], ["O", 0.5901, 0.719, 0.5745], ["Er", 0.1249, 0.147, 0.4909], ["O", 0.3558, 0.7268, 0.2173], ["O", 0.4361, 0.8335, 0.4411], ["Er", 0.5854, 0.4732, 0.1907], ["O", 0.4745, 0.0854, 0.9137], ["O", 0.1193, 0.5055, 0.653], ["O", 0.1781, 0.3512, 0.4836], ["O", 0.7482, 0.9957, 0.4329], ["Ta", 0.2655, 0.389, 0.6425], ["Ta", 0.3588, 0.711, 0.0389], ["O", 0.1434, 0.273, 0.6936], ["O", 0.5218, 0.3387, 0.0429], ["O", 0.5252, 0.6062, 0.3472], ["O", 0.9323, 0.5551, 0.0835], ["O", 0.3477, 0.9692, 0.2543], ["Ta", 0.2776, 0.8978, 0.6783], ["O", 0.9314, 0.2409, 0.8271], ["Ta", 0.8809, 0.907, 0.4975], ["Er", 0.1689, 0.8745, 0.2632], ["O", 0.2272, 0.4348, 0.2283], ["O", 0.9753, 0.5541, 0.3821], ["O", 0.526, 0.7985, 1.0], ["O", 0.9086, 0.3761, 0.6189], ["O", 0.9847, 0.8378, 0.3828], ["O", 0.2032, 0.6376, 0.0082], ["O", 0.3625, 0.3025, 0.7793], ["O", 0.9695, 0.0369, 0.5425], ["O", 0.7319, 0.5174, 0.5463], ["Ta", 0.3726, 0.6968, 0.3803], ["O", 0.7517, 0.2317, 0.0387], ["Er", 0.0841, 0.649, 0.5113], ["Er", 0.7074, 0.0968, 0.2684], ["Er", 0.1889, 0.6311, 0.802], ["O", 0.5292, 0.1049, 0.3834], ["Er", 0.7194, 0.3988, 0.716], ["O", 0.4702, 0.3616, 0.3249], ["O", 0.0378, 0.2772, 0.0945], ["O", 0.1895, 0.875, 0.8256], ["Ta", 0.5492, 0.2583, 0.4592], ["O", 0.6837, 0.2859, 0.3404], ["O", 0.9708, 0.2479, 0.3496], ["Ta", 0.3904, 0.1206, 0.239], ["O", 0.6562, 0.9062, 0.2102], ["O", 0.8641, 0.479, 0.8371], ["O", 0.741, 0.7261, 0.8401], ["O", 0.1192, 0.0621, 0.3041], ["O", 0.8814, 0.0762, 0.1742], ["O", 0.9218, 0.9358, 0.8562], ["Er", 0.064, 0.8347, 0.9847], ["O", 0.2068, 0.7379, 0.3935], ["O", 0.6898, 0.5319, 0.023], ["Ta", 0.8692, 0.812, 0.7613], ["O", 0.5465, 0.1233, 0.1487], ["O", 0.0432, 0.7741, 0.1609], ["O", 0.6686, 0.2868, 0.5669], ["O", 0.3328, 0.5133, 0.731], ["O", 0.7082, 0.0079, 0.9757], ["Ta", 0.449, 0.1585, 0.7592], ["O", 0.9573, 0.7758, 0.6167]]}, "structure_after_r2scan": {"lattice_angstrom": [[11.117, 0.011, 0.197], [0.011, 10.962, 0.202], [0.197, 0.202, 11.027]], "sites_fractional": [["Er", 0.8983, 0.1054, 0.9663], ["O", 0.3109, 0.0741, 0.7594], ["O", 0.4388, 0.5578, 0.0783], ["O", 0.4536, 0.8878, 0.6895], ["Er", 0.4472, 0.4688, 0.8922], ["Ta", 0.6035, 0.1986, 0.9893], ["Ta", 0.293, 0.3834, 0.3672], ["Ta", 0.6702, 0.8612, 0.0543], ["O", 0.7534, 0.8864, 0.6464], ["O", 0.7407, 0.5344, 0.3077], ["O", 0.2636, 0.866, 0.0535], ["Ta", 0.667, 0.6316, 0.448], ["O", 0.8082, 0.7579, 0.0718], ["O", 0.1008, 0.4604, 0.8858], ["O", 0.0751, 0.0341, 0.0294], ["Ta", 0.0083, 0.3785, 0.7623], ["Ta", 0.828, 0.5969, 0.9645], ["O", 0.7654, 0.7619, 0.4036], ["Er", 0.5728, 0.9332, 0.5207], ["O", 0.2259, 0.9988, 0.5515], ["O", 0.5371, 0.1178, 0.6033], ["O", 0.6159, 0.2462, 0.8134], ["O", 0.9722, 0.7058, 0.8622], ["O", 0.5905, 0.5301, 0.7831], ["O", 0.229, 0.7448, 0.6322], ["Er", 0.1032, 0.4694, 0.079], ["O", 0.2814, 0.2042, 0.3521], ["O", 0.3892, 0.6771, 0.8672], ["Ta", 0.019, 0.1574, 0.2117], ["Er", 0.8486, 0.3979, 0.4276], ["Er", 0.8977, 0.6851, 0.2582], ["O", 0.3158, 0.5265, 0.4697], ["O", 0.4002, 0.314, 0.5424], ["O", 0.3042, 0.166, 0.0991], ["Er", 0.2658, 0.0418, 0.9596], ["Er", 0.5566, 0.725, 0.7672], ["O", 0.5816, 0.716, 0.5717], ["Er", 0.1187, 0.1447, 0.4808], ["O", 0.3574, 0.7249, 0.221], ["O", 0.4271, 0.8322, 0.4438], ["Er", 0.587, 0.4659, 0.1945], ["O", 0.4757, 0.0867, 0.9135], ["O", 0.1167, 0.5126, 0.6545], ["O", 0.1712, 0.3439, 0.4907], ["O", 0.7475, 0.0002, 0.4249], ["Ta", 0.269, 0.3934, 0.6411], ["Ta", 0.3609, 0.7101, 0.0414], ["O", 0.1531, 0.284, 0.7155], ["O", 0.529, 0.3428, 0.0316], ["O", 0.523, 0.5979, 0.3508], ["O", 0.9299, 0.5515, 0.0907], ["O", 0.3468, 0.9658, 0.254], ["Ta", 0.282, 0.8999, 0.6749], ["O", 0.9341, 0.2446, 0.8359], ["Ta", 0.8754, 0.9062, 0.4938], ["Er", 0.1723, 0.8657, 0.2593], ["O", 0.2234, 0.4444, 0.2324], ["O", 0.9714, 0.5514, 0.3859], ["O", 0.5233, 0.7993, 0.0019], ["O", 0.9114, 0.373, 0.6215], ["O", 0.9843, 0.828, 0.3853], ["O", 0.2039, 0.6401, 0.0074], ["O", 0.3812, 0.3076, 0.779], ["O", 0.9639, 0.0337, 0.5402], ["O", 0.7504, 0.5337, 0.5552], ["Ta", 0.3715, 0.6908, 0.3875], ["O", 0.7535, 0.227, 0.0466], ["Er", 0.0708, 0.6509, 0.5126], ["Er", 0.7023, 0.0968, 0.2551], ["Er", 0.1894, 0.6354, 0.8024], ["O", 0.524, 0.0982, 0.3788], ["Er", 0.7227, 0.403, 0.7154], ["O", 0.4628, 0.3493, 0.3181], ["O", 0.0457, 0.2794, 0.0934], ["O", 0.1947, 0.8724, 0.8268], ["Ta", 0.5506, 0.2531, 0.4559], ["O", 0.6805, 0.2819, 0.3271], ["O", 0.9717, 0.2452, 0.3484], ["Ta", 0.387, 0.12, 0.2362], ["O", 0.6479, 0.9047, 0.2081], ["O", 0.8597, 0.4851, 0.8364], ["O", 0.7374, 0.7352, 0.8526], ["O", 0.1149, 0.0505, 0.304], ["O", 0.8825, 0.0715, 0.176], ["O", 0.9263, 0.9449, 0.8515], ["Er", 0.0661, 0.836, 0.9846], ["O", 0.2034, 0.7253, 0.3926], ["O", 0.6891, 0.539, 0.0338], ["Ta", 0.8682, 0.8196, 0.765], ["O", 0.5427, 0.1229, 0.1434], ["O", 0.0467, 0.7682, 0.1616], ["O", 0.6658, 0.317, 0.552], ["O", 0.3286, 0.5167, 0.7334], ["O", 0.71, 0.009, 0.9735], ["Ta", 0.4592, 0.1587, 0.7543], ["O", 0.9529, 0.7756, 0.6193]]}, "run_times": ["r²SCAN and HSE06 on the channel in our DFT code, 2 runs (3 to 12 atoms): 22 to 28 s each on 16 vCPUs (AMD EPYC, Intel Xeon).", "melt, quench and vibrations of the glass with PET-MAD, 6 runs (96 atoms): 819 to 1,031 s each on 4 vCPUs (Intel Xeon).", "r²SCAN relaxation of the glass in our DFT code, 6 runs (96 atoms): 144 to 791 s each on 16 vCPUs (AMD EPYC, Intel Xeon).", "levels of the glass in our DFT code, once with HSE06 and twice with dielectric-dependent PBE0, 6 runs (96 atoms): 209 to 1,172 s each on 16 vCPUs (AMD EPYC, Intel Xeon).", "melt and quench of the film with PET-MAD, 16 runs (120 atoms): 681 to 2,093 s each on 4 vCPUs (AMD EPYC, Intel Xeon).", "relaxation of the sheet on the film with PET-MAD and D3, 16 runs (156 atoms): 253 to 636 s each on 4 vCPUs (AMD EPYC, Intel Xeon).", "r²SCAN+rVV10 relaxation of the stack in our DFT code, 16 runs (156 atoms): 68 to 209 s each on 16 vCPUs (AMD EPYC, Intel Xeon)."]}